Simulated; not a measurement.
{"formula": "K2SbF5", "space_group": "Cmcm", "property": "Mössbauer parameters", "of": {"nucleus": "121Sb"}, "method": {"name": "r²SCAN", "program": "dft", "known_error": "In our tests its isomer shifts missed 16 measured ones by 0.5 mm/s on average, and its quadrupole couplings missed 83 measured ones of various elements, three of them Sb's, by 10% in the median."}, "notes": ["The parameters are for atoms at rest. Velocities are for the γ ray of 37.13 keV. The coupling is eQVzz, for the ground level's tabulated quadrupole moment Q of −543 mb (Stone, IAEA, INDC(NDS)-0833, 2021).", "The isomer shift is against InSb, from the density at the nucleus by a straight line that is fitted to the measured shifts of 16 sites. In our tests that line put InSb itself at +0.47 mm/s, and not at zero. How well it ranks similar crystals hasn't been tested.", "Spin–orbit coupling is left out, which can move the gradients at and beside Sb. In our tests it moved some heavy elements' by next to nothing, and Bi's in Bi₂Se₃ by over half.", "The remaining notes are on the crystal's structure and ground state.", "The gap of a halide in r²SCAN is typically 25 to 35% too narrow, by our tests."], "values": {"sites": {"Sb": {"isomer_shift_mm_per_s": -4.68, "quadrupole_coupling_mm_per_s": 13.81, "Vzz_1e21_V_per_m2": -31.5, "asymmetry": 0.08, "Vzz_axis": "along b (towards a neighbouring F)"}}}, "structure": {"cell": {"a": 6.225, "b": 13.275, "c": 6.55}, "sites": [["K", "4c", 0, 0.0612, 0.25], ["K", "4c", 0, 0.7441, 0.25], ["Sb", "4c", 0, 0.411, 0.25], ["F", "4c", 0, 0.2635, 0.25], ["F", "16h", 0.238, 0.381, 0.0337]], "relaxed_in": "r²SCAN", "starting_structure": "a measured one from the Crystallography Open Database"}, "ground_state": {"method": "r²SCAN", "program": "dft", "energy_above_hull_meV_per_atom": 0, "magnetic_order": "none"}, "notes_on_the_results": {"notes": ["By Löwdin's projections, Sb's valence shell holds 1.68 s and 1.64 p electrons, of which the p orbital along the axis of Vzz holds 0.73 electrons, and the two across it 0.46 each on average. These counts move charge from anions to cations, so they compare only between sites with like neighbours, and to about 0.03 electron. In our tests such counts followed large changes of a gradient, but not always those of about 10%. In a few test crystals an s electron was worth about −19 mm/s of shift, and a p electron +1."]}, "run_times": {"this_property": ["r²SCAN single point with electric field gradients (16 atoms, 144 k-points): 22 s on 4 vCPUs (AMD EPYC).", "r²SCAN single point (16 atoms, 144 k-points): 22 s on 4 vCPUs (AMD EPYC).", "Together these used 2.9 vCPU-minutes."]}}